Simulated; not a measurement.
{"formula": "C16H24Br4N2Zn", "space_group": "P1", "property": "spin–orbit splittings at the band edges", "method": {"name": "r²SCAN with spin–orbit coupling", "program": "dft", "known_error": "In our tests on 11 semiconductors with no atom heavier than tellurium, r²SCAN's split-off energies were typically 5% under the measured ones (in Carrier and Wei, arXiv:cond-mat/0403409), while its gaps are usually too narrow, and its spin splittings have had only one test against measurement (Sakano et al., arXiv:1205.3005)."}, "notes": ["The bands, and so the gap, were made self-consistent with spin–orbit coupling, with no atom moved.", "Coordinates of k are in the reciprocal axes of the conventional cell.", "The remaining notes are on the crystal's structure and ground state.", "In a crystal of molecules, the gap in r²SCAN+rVV10 was typically 35 to 45% narrower than by G₀W₀ in our tests."], "structure": {"cell": {"a": 7.2, "b": 8.933, "c": 9.086, "alpha": 101.66, "beta": 113.76, "gamma": 95.59}, "sites": [["N", "1a", 0.0039, -0.0063, 0.0007], ["N", "1a", 0.4192, 0.812, 0.7784], ["H", "1a", 0.0525, 0.6806, 0.023], ["H", "1a", 0.0253, 0.1186, 0.5401], ["H", "1a", 0.0784, 0.1659, 0.8312], ["H", "1a", 0.1192, 0.3451, 0.2611], ["H", "1a", 0.1367, 0.5286, 0.7482], ["H", "1a", 0.2287, 0.2634, 0.5598], ["H", "1a", 0.2422, 0.3189, 0.0122], ["H", "1a", 0.3386, 0.516, 0.6844], ["H", "1a", 0.3735, 0.4863, 0.8811], ["H", "1a", 0.3677, 0.019, 0.5952], ["H", "1a", 0.3844, 0.7589, 0.6557], ["H", "1a", 0.3994, 1.0021, 0.294], ["H", "1a", 0.4119, 0.7211, 0.1135], ["H", "1a", 0.5443, 0.1765, 0.7647], ["H", "1a", 0.5673, 0.1674, 0.0376], ["H", "1a", 0.5801, 0.158, 0.3024], ["H", "1a", 0.6322, 1.016, 0.6811], ["H", "1a", 0.6575, 0.9869, 0.3599], ["H", "1a", 0.837, 0.6666, 0.0677], ["H", "1a", 0.815, 0.7018, 0.8751], ["H", "1a", 0.9841, 0.9424, 0.8816], ["H", "1a", 0.9716, 0.2911, 0.4758], ["H", "1a", 0.9744, 0.3153, 0.9125], ["H", "1a", 0.9663, 0.8893, 0.3202], ["Zn", "1a", 0.6445, 0.5833, 0.4518], ["C", "1a", -0.0073, 0.9648, 0.2479], ["C", "1a", 0.0452, 0.1268, 0.3125], ["C", "1a", 0.0572, 0.1511, 0.057], ["C", "1a", 0.0779, 0.219, 0.2146], ["C", "1a", 0.0679, 0.2029, 0.482], ["C", "1a", 0.0896, 0.2417, 0.9459], ["C", "1a", 0.3052, 0.5529, 0.7914], ["C", "1a", 0.3877, 0.7218, 0.872], ["C", "1a", 0.4294, 0.7928, 0.035], ["C", "1a", 0.4817, 0.9687, 0.8317], ["C", "1a", 0.4933, 0.9544, 0.0975], ["C", "1a", 0.5081, 0.0507, 0.7125], ["C", "1a", 0.5174, 0.0417, 0.9924], ["C", "1a", 0.5355, 0.0317, 0.2723], ["C", "1a", 0.9134, 0.7277, 0.0087], ["C", "1a", 0.9707, 0.8978, 0.0893], ["Br", "1a", 0.3126, 0.6603, 0.3799], ["Br", "1a", 0.6818, 0.4693, 0.206], ["Br", "1a", 0.68, 0.4058, 0.6218], ["Br", "1a", 0.9091, 0.8242, 0.6062]], "relaxed_in": "r²SCAN+rVV10", "starting_structure": "a measured one from the Crystallography Open Database"}, "values": {"r²SCAN_gap_without_the_coupling_eV": 3.33, "r²SCAN_gap_with_the_coupling_eV": 3.22, "valence_top_at": "near k = (0.04, −0.17, 0)", "conduction_bottom_at": "zone-boundary point k = (0.5, 0, −0.5)", "valence_spin_splitting_meV": 12, "valence_spin_splitting_coefficient_α_eV_Å": 0.09, "conduction_spin_splitting_meV": 0, "conduction_spin_splitting_coefficient_α_eV_Å": "under 0.05"}, "ground_state": {"method": "r²SCAN+rVV10", "program": "dft", "energy_above_hull_meV_per_atom": 84, "magnetic_order": "none"}, "notes_on_the_results": {"notes": ["Without the coupling, the valence edge at the zone-boundary point k = (0, 0.5, 0) has three levels within 145 meV. With it, the second pair of levels there lies 92 meV lower than the first, and the third 201 meV lower. The closest fit to one threefold level has a split-off energy of 116 meV. That doesn't count as a value, since without the coupling another level lies only 78 meV beyond them, and may be among those pairs.", "Without the coupling, the conduction edge isn't a threefold level that lies clear of the other bands, so it gets no split-off energy.", "Spins at the valence edge: the band's two branches lie 12 meV apart. The edge lies 0.121 Å⁻¹ from Γ, where time reversal makes them meet, and 2.4 meV higher than the band there. Near Γ they part by 2αk, with a linear coefficient α of 0.09 eV Å roughly along [2 −1 1] and under 0.05 across it. The spins keep mostly to one axis, roughly along [1 3 3]. Their component along it makes up 95% of their squared length, with each direction of k weighted by its splitting squared. But the spin–orbit field that splits the branches keeps less to one axis than the spins do, since they follow it more fully along some axes than along others. The field's share, which is the largest α² over the sum of α² along α's three principal axes, is 86%, and counts as the overall share. Rashba's pattern makes up 62% of the spins' squared length, with the same weights.", "Spins at the conduction edge: the band's two branches lie within 1 meV of each other. Near the zone-boundary point k = (0.5, 0, −0.5) they have no splitting that is linear in k, or one with a coefficient under 0.05 eV Å. The fit gives about 0.005, which is too small to be resolved here.", "The remaining notes are on the crystal's structure and ground state.", "Its volume ends 6% smaller than in the measured structure from which it began. The calculation leaves out thermal and zero-point expansion."]}, "run_times": {"this_property": ["r²SCAN single point, 2 runs (47 atoms): 11 s (24 k-points) and 20 s (80 k-points) on 16 vCPUs (AMD EPYC).", "r²SCAN single point with band energies, 3 runs (47 atoms, 24 k-points): from 12 s (bands at 15 k-points) to 35 s (bands at 85 k-points) on 16 vCPUs (AMD EPYC), summing to 67 s.", "r²SCAN+SOC single point with band energies (47 atoms, 24 k-points, with a search for the band edges over many further k-points): 95 s on 16 vCPUs (AMD EPYC).", "Together these used 51 vCPU-minutes."]}}